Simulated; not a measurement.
{"formula": "Ni2Rh3Pt", "space_group": "C2/m", "property": "orbital make-up of the electronic states", "method": {"name": "r²SCAN, with Löwdin's projections of the states", "program": "our DFT code", "known_error": "In our tests on 61 crystals, our DFT code and VASP agreed within 0.05 eV on a centre and 1 point on a share nine times in ten, but another choice of orbitals often changes a share by 10 to 60% of itself, and typically moves a centre by 0.1 eV, or by 0.3 for an early metal's d and 0.7 for a metal's p."}, "notes": ["Our DFT code projects the states on free atoms' orbitals, made orthogonal by Löwdin's method, and our own script averages over energy, so counts and shares are approximate.", "A shell's centre is the mean energy of the middle 80% of its filled states, over all its element's atoms, and its marks are the means around their 10% and 90% points. Its count includes its share of the bonds, so a formally empty shell has one too.", "Energies are from the Fermi level, and states are counted down to −12 eV. A shell may have gaps between its marks, so its centre is a mean and needn't be a level. Weight in a distant band can pull a mark far out, and the centre too.", "Densities of states are of both spins, and are converged to about 5%, except beside narrow peaks and in dips. Those at the Fermi level are averaged over about 0.1 eV, so beside a steep edge they take in its tail.", "The rest of the states lies in shells that aren't named, such as most elements' outer s, or in no orbital, as between the atoms. Most metals' empty p shells aren't projected on, so their neighbours' counts and shares take in part of that weight.", "These states are calculated without spin–orbit coupling, which would split Pt 5d.", "The remaining notes are on the crystal's structure and ground state.", "The magnetic orders were compared without spin–orbit coupling, which is strong on Rh, and can change which is lowest.", "r²SCAN can give a metal moments that are too large, or that the real one lacks, and can choose the wrong order."], "values": {"filled_shells": {"Ni 3d": {"electrons_per_atom": 8.7, "centre_eV": -2.16, "lower_mark_eV": -4.3, "upper_mark_eV": -0.6}, "Rh 4d": {"electrons_per_atom": 8.2, "centre_eV": -2.99, "lower_mark_eV": -5.5, "upper_mark_eV": -0.6}, "Pt 5d": {"electrons_per_atom": 8.9, "centre_eV": -3.85, "lower_mark_eV": -5.9, "upper_mark_eV": -1.0}}, "states_at_the_fermi_level_per_eV_per_atom": 1.16, "mean_states_per_eV_per_atom_in_ranges_from_the_fermi_level": {"−1.5 to 0 eV": 1.52, "−0.3 to 0 eV": 1.23, "0 to 0.3 eV": 1.1, "0 to 1.5 eV": 0.83}, "shares_at_the_fermi_level_percent": {"Rh 4d": 52, "Ni 3d": 32, "Pt 5d": 10, "the rest": 6}, "states_at_the_fermi_level_per_eV_per_atom_of_its_element": {"Ni 3d": 1.12, "Rh 4d": 1.21, "Pt 5d": 0.68}}, "structure": {"cell": {"a": 11.298, "b": 3.736, "c": 8.372, "beta": 116.47}, "sites": [["Ni", "4i", 0.0439, 0, 0.3755], ["Ni", "4i", 0.2913, 0, 0.6227], ["Rh", "4i", 0.1242, 0, 0.131], ["Rh", "4i", 0.2088, 0, 0.8748], ["Rh", "4i", 0.4618, 0, 0.1306], ["Pt", "4i", 0.3735, 0, 0.3838]], "relaxed_in": "r²SCAN", "starting_structure": "a calculated one from the Alexandria database"}, "ground_state": {"method": "r²SCAN", "program": "our DFT code", "energy_above_hull_meV_per_atom": 45, "magnetic_order": "ferromagnetic"}, "notes_on_the_results": {"notes": ["Within 1.5 eV of the Fermi level the density of states, per eV and atom and averaged over about 0.1 eV, is highest (1.80) at the lower end of that range. Within 1.5 eV of the Fermi level it is lowest (0.30) at +1.45 eV."]}, "run_times": {"this_property": ["Our DFT code, r²SCAN single point with density of states (12 atoms, 11×11×11 k-mesh, 19×19×19 k-mesh for the density of states, spin-polarised): 8.1 min on 16 vCPUs (AMD EPYC)."]}}